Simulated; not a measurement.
{"formula": "TiOF2", "space_group": "C222_1", "property": "dielectric response", "method": {"name": "r²SCAN perturbation theory for the field, and r²SCAN+rVV10 finite displacements for the vibrations, at 0 K", "program": "dft", "known_error": "In our tests against measurements, in r²SCAN, electronic permittivities under 5, in transition metals' compounds, were typically 10% off (4 crystals), and static ones from 20 to 40 were 16% off (20, mostly measured at room temperature)."}, "notes": ["The indices and the reflectance, at normal incidence, hold well below the gap and above the vibrations, and the polarisability is by Clausius and Mossotti's relation. A single permittivity is a mean over directions, and the single index and the reflectance follow from the mean electronic permittivity. The principal indices are listed lowest first, and the birefringence is their spread.", "Tensors have x along a and y in the plane of a and b, and a Born tensor is that of the atom at its site's listed position, with a row for each direction of the field. An element's sites are numbered in the structure's order.", "The listed frequencies are harmonic, at Γ and transverse, with each degenerate set given once. Stability away from Γ wasn't calculated.", "The static permittivity is for a cell that keeps its shape, so it leaves out any part from a piezoelectric strain.", "The remaining notes are on the crystal's structure and ground state.", "In a wide-gap oxide of Ti, V, Nb, Ta, Mo or W, the gap in r²SCAN+rVV10 is typically 0 to 15% below the measured edge of absorption, by our tests."], "caution": "The crystal's structure or ground state is in some doubt; see the notes after the results.", "structure": {"cell": {"a": 4.913, "b": 8.72, "c": 9.029}, "sites": [["Ti", "8c", 0.2228, 0.1548, 0.3774], ["O", "4a", 0.6933, 0, 0], ["O", "4b", 0, 0.6515, 0.25], ["F", "4b", 0, 0.0202, 0.25], ["F", "4b", 0, 0.2958, 0.25], ["F", "8c", 0.1315, 0.1848, 0.9941]], "relaxed_in": "r²SCAN+rVV10", "starting_structure": "a calculated one from the Materials Project"}, "values": {"static_permittivity": 22.8, "electronic_permittivity": 3.69, "ionic_permittivity": 19.1, "refractive_index": 1.92, "principal_refractive_indices": [1.803, 1.858, 2.089], "birefringence": 0.286, "reflectance_below_the_gap": 0.099, "electronic_polarisability_Å3_per_formula_unit": 5.46, "static_permittivity_tensor": [[13.5, 0, 0], [0, 7.76, 0], [0, 0, 47.1]], "electronic_permittivity_tensor": [[3.45, 0, 0], [0, 3.25, 0], [0, 0, 4.36]], "born_charges_e": [{"site": "Ti", "mean": 5.45, "tensor": [[5.1, 0.34, 0.01], [-0.51, 4.51, 0], [-0.77, -1.16, 6.72]]}, {"site": "O1", "mean": -2.55, "tensor": [[-0.73, 0, 0], [0, -3.28, -1.94], [0, -3.43, -3.64]]}, {"site": "O2", "mean": -2.65, "tensor": [[-3.4, 0, 2.14], [0, -0.68, 0], [3.46, 0, -3.87]]}, {"site": "F1", "mean": -1.37, "tensor": [[-1.69, 0, -1.17], [0, -0.95, 0], [-0.69, 0, -1.45]]}, {"site": "F2", "mean": -1.4, "tensor": [[-1.53, 0, -0.95], [0, -1.12, 0], [-0.74, 0, -1.54]]}, {"site": "F3", "mean": -1.46, "tensor": [[-1.42, -0.48, 0.6], [-0.8, -1.49, 0.98], [0.72, 0.64, -1.47]]}], "infrared_active_frequencies_cm-1": [74, 109, 137, 166, 166, 168, 186, 204, 227, 245, 263, 265, 276, 284, 291, 294, 312, 319, 338, 349, 353, 361, 387, 407, 415, 451, 477, 490, 499, 507, 536, 549, 919, 927, 945], "permittivity_that_each_adds": [0.31, 1.38, 0.02, 0.02, 8.26, 0.02, 0.33, 0.67, 0.41, 1.59, 0.06, 0.02, 0.59, 0.01, 0.26, 0.04, 0.05, 0.01, 0.04, 0.02, 0.25, 0.08, 0.16, 0.48, 0.1, 0.31, 0.64, 0.37, 0.32, 0.17, 0.34, 1.49, 0.12, 0.0, 0.15], "other_optical_frequencies_cm-1": [151, 206, 231, 249, 306, 383, 418, 485, 533, 554], "highest_polar_longitudinal_frequency_cm-1": 1032}, "ground_state": {"method": "r²SCAN+rVV10", "program": "dft", "energy_above_hull_meV_per_atom": 16, "magnetic_order": "none"}, "notes_on_the_results": {"notes": ["Of the 19.1 that the ions add to the mean permittivity, 8.26 comes from the vibration at 166 cm⁻¹ (kinetic energy 52% F and 46% Ti) and 1.59 from that at 245 cm⁻¹ (47% Ti, 29% O and 23% F). The lowest vibration that adds 0.1 or more is at 74 cm⁻¹ (44% Ti, 39% F and 18% O), and adds 0.31. The polar vibrations' mean frequency, weighted by what each adds and taken over inverse squares, is 183 cm⁻¹.", "The lowest optical vibration's kinetic energy is 44% Ti, 39% F and 18% O, and the highest one's 79% O and 16% Ti.", "The remaining notes are on the crystal's structure and ground state.", "The crystal's relaxation began in space group P2_1 with 16 atoms in the primitive cell, and ended within 0.03 Å of the higher symmetry of space group C222_1.", "The crystal's strongest bonds, judged by their lengths, formed layers before its relaxation, and now form a three-dimensional network.", "The crystal lies 16 meV per atom above another structure of this formula, one from our own calculations in space group P3_121."]}, "run_times": {"this_property": ["r²SCAN+rVV10 finite-difference Γ-point phonons with their ground state (16 atoms, 48 k-points): 1.9 min on 16 vCPUs (Intel Xeon).", "r²SCAN DFPT permittivity and Born charges with their ground state (16 atoms, 48 k-points, further k-points of its own for the field's response): 13 s on 16 vCPUs (Intel Xeon).", "Together these used 34 vCPU-minutes."]}}